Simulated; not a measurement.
{"formula": "SrYCoO4", "space_group": "I4mm", "property": "Pockels effect", "method": {"name": "r²SCAN perturbation theory for χ⁽²⁾ and the Raman tensors, and r²SCAN+U (U = 2.3 eV on Co) for the Born charges and the vibrations at Γ, in a clamped cell at 0 K and at low optical frequency", "program": "The DFT code, with our own scripts for combining those by Veithen, Gonze and Ghosez's formula", "known_error": "In our tests on three crystals whose gaps in r²SCAN are under 1.5 eV, CdSe's r was 0.9 times the measured one, GaAs's 1.4 times, and CuCl's had the wrong sign."}, "notes": ["r is in Voigt's notation, with x, y and z along a, b and c. Symmetry gives the entries that aren't listed, and all change sign in the inverted crystal.", "Each largest value is over all polarisations of the light and directions of the field. The field's sense, which isn't given, is the one that makes r positive, and its parts' signs follow that.", "A field E changes the refractive index n by −n³rE/2.", "The remaining notes are on the crystal's structure and ground state.", "In a compound of low-spin Fe, Co or Ni without moments, the gap in r²SCAN+U can be too wide as well as too narrow."], "structure": {"cell": {"a": 3.73, "c": 11.929}, "sites": [["Sr", "2a", 0, 0, 0], ["Y", "2a", 0, 0, 0.28], ["Co", "2a", 0, 0, 0.6398], ["O", "2a", 0, 0, 0.4699], ["O", "2a", 0, 0, 0.8018], ["O", "4b", 0, 0.5, 0.1554]], "relaxed_in": "r²SCAN+U (U = 2.3 eV on Co)", "starting_structure": "a calculated one from the Materials Project"}, "values": {"largest_r_pm_per_V": 6.32, "largest_n3r_pm_per_V": 93.3, "largest_n3r_over_the_permittivity_along_the_field_pm_per_V": 7.03, "of_the_largest_r": {"light_polarised": "at θ = 90° from z, at any φ", "field": "along c", "electrons_part_pm_per_V": 1.62, "ions_part_pm_per_V": 4.7, "clamped_permittivity_along_the_field": 13.3, "vibrations_that_give_most": [{"frequency_cm-1": 393, "part_pm_per_V": 6.96, "kinetic_energy": "71% on O and 24% on Co"}, {"frequency_cm-1": 231, "part_pm_per_V": -1.38, "kinetic_energy": "51% on Sr, 38% on Co and 11% on O"}]}, "r_pm_per_V": {"r13": 6.32, "r51": 3.71, "r33": -0.18}, "electrons_parts_pm_per_V": {"r13": 1.62, "r51": 1.8, "r33": 0.68}, "ions_parts_pm_per_V": {"r13": 4.7, "r51": 1.91, "r33": -0.86}, "refractive_indices_for_light_polarised": {"across c": 2.453, "along c": 2.333}}, "ground_state": {"method": "r²SCAN+U", "program": "dft", "energy_above_hull_meV_per_atom": 54, "magnetic_order": "none"}, "notes_on_the_results": {"notes": ["The electrons' response keeps r²SCAN's own gap, which is about 0.6 eV on its k-mesh, though a mesh can miss the band edges. The cell is clamped, as above its acoustic resonances, so the part that a piezoelectric strain adds is left out.", "The product n³r is largest for about the same light and field as r.", "The ratio of n³r to the clamped permittivity along the field is largest for about the same light and field as r.", "The third order and the refractive indices are calculated without the U, so their gap is usually narrower than the ground state's, and the electrons' response may be too large. With the U the electrons' mean linear susceptibility is 4.28, against 4.83 without it, which by Miller's rule would multiply χ⁽²⁾ by about 0.7. The clamped permittivity has the U, and so can be under n². Only with the U was the least direct gap checked to be wide enough for us to rely on the third order. The tests that give the known error had no crystal that needs a U."]}, "run_times": {"this_property": ["r²SCAN DFPT Raman tensors and χ⁽²⁾ with their ground state (7 atoms, 6×6×6 k-mesh, 13×13×13 k-mesh for the density and further k-points of its own for the field's response): 2.9 min on 16 vCPUs (Intel Xeon).", "r²SCAN+U DFPT Γ-point phonons, permittivity and Born charges with their ground state (7 atoms, 200 k-points, 11×11×11 k-mesh for the density and further k-points of its own for the field's response): 79 s on 16 vCPUs (Intel Xeon).", "Together these used 67 vCPU-minutes."]}}